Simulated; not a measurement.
{"formula": "Ca3Co2Cu2P4", "space_group": "P-3m1", "property": "orbital make-up of the electronic states", "method": {"name": "r²SCAN, with Löwdin's projections of the states", "program": "our DFT code", "known_error": "In our tests on 61 crystals, our DFT code and VASP agreed within 0.05 eV on a centre and 1 point on a share nine times in ten, but another choice of orbitals often changes a share by 10 to 60% of itself, and typically moves a centre by 0.1 eV, or by 0.3 for an early metal's d and 0.7 for a metal's p."}, "notes": ["Our DFT code projects the states on free atoms' orbitals, made orthogonal by Löwdin's method, and our own script averages over energy, so counts and shares are approximate.", "A shell's centre is the mean energy of the middle 80% of its filled states, over all its element's atoms, and its marks are the means around their 10% and 90% points. Its count includes its share of the bonds, so a formally empty shell has one too.", "Energies are from the Fermi level, and states are counted down to −12 eV, or −17 for P 3p. A shell may have gaps between its marks, so its centre is a mean and needn't be a level. Weight in a distant band can pull a mark far out, and the centre too.", "Densities of states are of both spins, and are converged to about 5%, except beside narrow peaks and in dips. Those at the Fermi level are averaged over about 0.1 eV, so beside a steep edge they take in its tail.", "The rest of the states lies in shells that aren't named, such as most elements' outer s, or in no orbital, as between the atoms. Most metals' empty p shells aren't projected on, so their neighbours' counts and shares take in part of that weight.", "The empty d shell of Ca is projected on for the shares, and not for the counts.", "The d shell of Ca is wide enough to take in part of the neighbours' states, so its weight at the Fermi level can be too high.", "The remaining notes are on the crystal's structure and ground state.", "r²SCAN puts the magnetic metals Cr, Fe and Co too low in energy beside many of their compounds, so one that has been made can seem unstable, most of all where that element is among its competing phases.", "r²SCAN can give a metal moments that are too large, or that the real one lacks, and can choose the wrong order."], "caution": "The crystal's structure or ground state is in some doubt; see the notes after the results.", "structure": {"cell": {"a": 3.876, "c": 14.634}, "sites": [["Ca", "1a", 0, 0, 0], ["Ca", "2c", 0, 0, 0.2815], ["Co", "2d", "1/3", "2/3", 0.4436], ["Cu", "2d", "1/3", "2/3", 0.8586], ["P", "2d", "1/3", "2/3", 0.1384], ["P", "2d", "1/3", "2/3", 0.5915]], "relaxed_in": "r²SCAN", "starting_structure": "a calculated one from the Open Quantum Materials Database"}, "values": {"filled_shells": {"Co 3d": {"electrons_per_atom": 7.9, "centre_eV": -2.03, "lower_mark_eV": -4.2, "upper_mark_eV": -0.6}, "Cu 3d": {"electrons_per_atom": 9.8, "centre_eV": -3.66, "lower_mark_eV": -4.8, "upper_mark_eV": -2.2}, "P 3p": {"electrons_per_atom": 4.4, "centre_eV": -3.62, "lower_mark_eV": -5.6, "upper_mark_eV": -1.2}}, "states_at_the_fermi_level_per_eV_per_atom": 0.46, "mean_states_per_eV_per_atom_in_ranges_from_the_fermi_level": {"−1.5 to 0 eV": 0.63, "−0.3 to 0 eV": 0.47, "0 to 0.3 eV": 0.41, "0 to 1.5 eV": 0.4}, "shares_at_the_fermi_level_percent": {"Co 3d": 48, "P 3p": 21, "Ca 3d": 18, "Cu 3d": 4, "the rest": 9}, "states_at_the_fermi_level_per_eV_per_atom_of_its_element": {"Ca 3d": 0.29, "Co 3d": 1.21, "Cu 3d": 0.094, "P 3p": 0.27}}, "ground_state": {"method": "r²SCAN", "program": "our DFT code", "energy_above_hull_meV_per_atom": 78, "magnetic_order": "antiferromagnetic"}, "notes_on_the_results": {"notes": ["Within 1.5 eV of the Fermi level the density of states, per eV and atom and averaged over about 0.1 eV, is highest (1.25) at the lower end of that range. Within 1.5 eV of the Fermi level it is lowest (0.25) at +0.50 eV.", "The remaining notes are on the crystal's structure and ground state.", "In its magnetic order, a distortion strains the crystal by up to 0.2% and shifts atoms by up to 0.04 Å, which is averaged out in the structure that is given."]}, "run_times": {"this_property": ["Our DFT code, r²SCAN single point with density of states, 2 runs (22 atoms, 486 k-points, 2,890-point k-mesh for the density of states, spin-polarised): 5.9 to 6.0 min each on 16 vCPUs (AMD EPYC).", "Of these, the runs added for the analysis of the shells (methods run: r²SCAN) used 94 vCPU-minutes.", "Of these, the runs added for the analysis of the Fermi level (methods run: r²SCAN) used 95 vCPU-minutes.", "A calculation may also rest on runs that weren't added for it."]}}